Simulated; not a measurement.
{"formula": "FeCo7", "space_group": "P4/mmm", "property": "orbital make-up of the electronic states", "method": {"name": "r²SCAN, with Löwdin's projections of the states", "program": "our DFT code", "known_error": "In our tests on 61 crystals, our DFT code and VASP agreed within 0.05 eV on a centre and 1 point on a share nine times in ten, but another choice of orbitals often changes a share by 10 to 60% of itself, and typically moves a centre by 0.1 eV, or by 0.3 for an early metal's d and 0.7 for a metal's p."}, "notes": ["Our DFT code projects the states on free atoms' orbitals, made orthogonal by Löwdin's method, and our own script averages over energy, so counts and shares are approximate.", "A shell's centre is the mean energy of the middle 80% of its filled states, over all its element's atoms, and its marks are the means around their 10% and 90% points. Its count includes its share of the bonds, so a formally empty shell has one too.", "Energies are from the Fermi level, and states are counted down to −12 eV. A shell may have gaps between its marks, so its centre is a mean and needn't be a level. Weight in a distant band can pull a mark far out, and the centre too.", "Densities of states are of both spins, and are converged to about 5%, except beside narrow peaks and in dips. Those at the Fermi level are averaged over about 0.1 eV, so beside a steep edge they take in its tail.", "The rest of the states lies in shells that aren't named, such as most elements' outer s, or in no orbital, as between the atoms. Most metals' empty p shells aren't projected on, so their neighbours' counts and shares take in part of that weight.", "The remaining notes are on the crystal's structure and ground state.", "r²SCAN puts the magnetic metals Cr, Fe and Co too low in energy beside many of their compounds, so one that has been made can seem unstable, most of all where that element is among its competing phases.", "r²SCAN can give a metal moments that are too large, or that the real one lacks, and can choose the wrong order."], "values": {"filled_shells": {"Fe 3d": {"electrons_per_atom": 6.7, "centre_eV": -3.05, "lower_mark_eV": -5.2, "upper_mark_eV": -1.1}, "Co 3d": {"electrons_per_atom": 7.8, "centre_eV": -2.88, "lower_mark_eV": -5.0, "upper_mark_eV": -1.0}}, "states_at_the_fermi_level_per_eV_per_atom": 0.69, "mean_states_per_eV_per_atom_in_ranges_from_the_fermi_level": {"−1.5 to 0 eV": 1.0, "−0.3 to 0 eV": 0.64, "0 to 0.3 eV": 0.73, "0 to 1.5 eV": 1.06}, "shares_at_the_fermi_level_percent": {"Co 3d": 76, "Fe 3d": 9, "the rest": 14}, "states_at_the_fermi_level_per_eV_per_atom_of_its_element": {"Fe 3d": 0.51, "Co 3d": 0.6}}, "structure": {"cell": {"a": 3.517, "c": 7.081}, "sites": [["Fe", "1a", 0, 0, 0], ["Co", "1b", 0, 0, 0.5], ["Co", "1c", 0.5, 0.5, 0], ["Co", "1d", 0.5, 0.5, 0.5], ["Co", "4i", 0, 0.5, 0.2549]], "relaxed_in": "r²SCAN", "starting_structure": "a calculated one from the Alexandria database"}, "ground_state": {"method": "r²SCAN", "program": "our DFT code", "energy_above_hull_meV_per_atom": 48, "magnetic_order": "ferromagnetic"}, "notes_on_the_results": {"notes": ["Within 1.5 eV of the Fermi level the density of states, per eV and atom and averaged over about 0.1 eV, is highest (1.79) at the lower end of that range. Within 1.5 eV of the Fermi level it is lowest (0.63) at −0.20 eV."]}, "run_times": {"this_property": ["Our DFT code, r²SCAN single point with density of states (8 atoms, 500 k-points, 3,610-point k-mesh for the density of states, spin-polarised): 22 s on 16 vCPUs (AMD EPYC)."]}}